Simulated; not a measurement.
{"step": "SiHF* → SiF* + H*", "face": "tetragonal WSi₂(112)", "about": "Part of a network of reactions for the thermal atomic layer deposition of WSi2 on itself. The slab was cut from the crystal at rev-vdW-DF2's lattice (a = 3.226, c = 7.858 Å), and is 8.4 Å thick, with its lowest 57% of atoms held and Si outermost. In rev-vdW-DF2 it had the lowest surface energy of 19 endings of 9 low-index faces that aren't polar, each in its smallest cell, at chemical potentials midway between those of the film's equilibria with its two neighbouring solids. In rev-vdW-DF2's tests of this slab with Cl, CO and an adatom, a finer k-mesh than the energies' moved an energy of adsorption by up to 0.005 eV (0.3%), a wider cell (where the site was the same) by 0.04 eV (2.4%), and more held layers by 0.09 eV (5.5%), where the percentages are of those energies' mean size. Its outer atoms shift off their symmetric places, in patterns that lie within 0.02 eV a cell of one another. The film is taken to be this form of the crystal, though it may grow in another, or be amorphous.", "method": "Plane-wave PAW DFT in our DFT code. rev-vdW-DF2 made the structures and vibrations, from starts that learned potentials proposed, and r²SCAN+rVV10, optB88-vdW and RPBE are single points on those structures. optB88-vdW is close kin to rev-vdW-DF2, so their agreement shows little, and RPBE has no dispersion, so it binds large fragments too weakly. A star marks what is adsorbed. Each fragment is alone in its cell on a clean face, where a film that grows is crowded and rough. Energies are electronic, with no zero-point energy unless they say so. The slab is W24Si60, with its lowest 48 atoms held, in a cell of 1.24 nm² by 25 Å, with a dipole correction. Its k-mesh is 2×2 shifted for structures and 3×3 for energies, which are extrapolated from a Gaussian smearing of 0.2 eV. Each energy had a search for lower electronic states. rev-vdW-DF2's also tested for a magnet, and the other methods have spin only where it found one. Wavenumbers are with the slab held still, so by the reduced mass the stretch of a bond to one of its atoms is too low, by up to about half where that atom is much the lighter. Reactants and products are each at their lowest found, and apart, from runs that aren't among those timed here. Atoms count as bonded within 1.22 times the sum of their covalent radii plus 0.1 Å, and hollows of different stacking aren't told apart.", "search": "The learned potential PET-MAD began 18 scans and 40 guesses with the bonds half made, and refined the lowest, which it also tried at 24 other places. Another learned potential climbed from 32 copies of the lowest tops. DFT tried 2 of the lowest paths, and a lower one may exist. Moves between sites and conformers are taken to be faster than the step. One calculator jumped between all these structures, which is the likely cause of any warning on its trajectory's energy.", "known_errors": ["Against 15 barriers of small molecules on Ru, Rh, Ir and NiAl, derived from measurements (three are those of functionals that match molecular beams, one of them RPBE), the mean absolute error was 0.41 eV (46% of the mean size) in rev-vdW-DF2, 0.50 (55%) in r²SCAN+rVV10, 0.35 (39%) in optB88-vdW and 0.16 (18%) in RPBE. On average rev-vdW-DF2 put the 7 from the gas 0.56 eV (77%) too low, the 5 splittings on the surface 0.29 eV (31%) too low and the 3 recombinations 0.28 eV (22%) too high. In rev-vdW-DF2, 29 differences between them of over 0.2 eV (0.87 on average) were 58% off, and 86% had the right sign. So rev-vdW-DF2 missed our pass mark (0.2 eV and 25%, with differences under 50% off and 85% right in sign). RPBE met it. Trends between faces are barely tested. No measured case had a halogen, a precursor or a large ligand, or was on Mo or a silicide.", "A random 162 steps were searched again on PET-MAD alone, about three times as hard and from another seed. In rev-vdW-DF2 its top was over 0.1 eV lower (about 14% of a typical barrier) in 24, and that much higher in 11. Only 10 of the lower ones were converged saddles that lead to the products, and those were at most 0.5 eV lower.", "As a test of the program alone, VASP made r²SCAN+rVV10 single points on the same structures for 1099 steps of smaller fragments without spin. Its barriers differed from our DFT code's by a mean 0.004 eV (0.6% of their mean size), and by at most 0.03."], "outcome": "The top is a saddle that was converged on DFT's forces, with a negative curvature along its mode. DFT relaxations from its two sides gave the structures before and after it. Those could stop at 0.05 eV/Å, so either may be a shelf and no true minimum.", "top_above_the_reactants_eV": {"rev-vdW-DF2": 0.63, "r²SCAN+rVV10": 0.71, "optB88-vdW": 0.68, "RPBE": 0.69, "range": "0.08 eV, 12% of their mean size (0.08 eV without RPBE)"}, "reaction_energy_eV": {"rev-vdW-DF2": -0.12, "r²SCAN+rVV10": -0.2, "optB88-vdW": -0.03, "RPBE": -0.16, "range": "0.17 eV, 133% of their mean size (0.17 eV without RPBE)", "signs": "too near zero to tell"}, "rates": {"about": "By transition-state theory, at kT/h over the highest in free energy of the top and the two sides, with no tunnelling, diffusion or count of equivalent paths. Where two fragments meet, a constant is per site, and is to be multiplied by both coverages. The adsorbate's atoms vibrate harmonically on a rigid slab, with imaginary modes and those under 50 cm⁻¹ raised to that, which understates the entropy of what is loosely bound.", "°C": [200, 300, 400], "forward": {"rev-vdW-DF2_zero_point_change_to_the_top_eV": -0.05, "rev-vdW-DF2_prefactor_over_the_top_at_300_°C_per_s": "3.1e+12", "log10_rate_constant_per_s": {"rev-vdW-DF2": [6.3, 7.4, 8.2], "r²SCAN+rVV10": [5.5, 6.7, 7.6], "optB88-vdW": [5.8, 7.0, 7.8], "RPBE": [5.7, 6.9, 7.8], "range": [0.8, 0.7, 0.6], "range_without_RPBE": [0.8, 0.7, 0.6]}}, "backward": {"rev-vdW-DF2_zero_point_change_to_the_top_eV": -0.03, "rev-vdW-DF2_prefactor_over_the_top_at_300_°C_per_s": "5.0e+12", "log10_rate_constant_per_s": {"rev-vdW-DF2": [5.0, 6.4, 7.4], "r²SCAN+rVV10": [3.4, 5.0, 6.2], "optB88-vdW": [5.5, 6.8, 7.7], "RPBE": [4.1, 5.6, 6.7], "range": [2.1, 1.8, 1.5], "range_without_RPBE": [2.1, 1.8, 1.5]}}}, "in_rev-vdW-DF2": {"apart": {"SiHF*": "Si to 1 Si and 1 W", "SiF*": "Si to 4 Si and 1 W", "H*": "H to 1 Si"}, "along_the_path": {"before": {"eV_against_the_top_on_the_structures_mesh": -0.04, "parting_Si2–H3_Å": 1.71, "bonded": "Si to 2 Si and 1 W; H to 1 W"}, "top": {"eV_against_the_top_on_the_structures_mesh": 0.0, "parting_Si2–H3_Å": 1.99, "bonded": "Si to 2 Si and 1 W; H to 1 W"}, "after": {"eV_against_the_top_on_the_structures_mesh": -0.08, "parting_Si2–H3_Å": 2.53, "bonded": "Si to 2 Si and 1 W; H to 1 Si and 1 W"}}, "at_the_top": {"bonds_to_the_slab_Å": {"Si2–Si(s)": [2.27, 2.29], "Si2–W(s)": [2.54], "H3–W(s)": [1.78]}, "own_bonds_Å": {"F1–Si2": 1.61}, "bader_charge_e": -0.32, "bader_charges_e": {"F1": -0.86, "Si2": 0.85, "H3": -0.32}, "work_function_eV": {"clean": 4.63, "with_it": 4.75}, "d_band_centre_of_the_bonded_atoms_when_clean_eV": -0.31, "largest_move_of_a_slab_atom_Å": 0.6, "wavenumbers_cm-1": "368i 113 120 245 253 375 665 842 1680", "structure_Å": "F1 0.00 0.00 2.47; Si2 0.64 0.33 1.03; H3 0.97 -1.56 0.50; W(s) 0.46 -1.01 -1.12; Si(s) -0.53 1.60 -0.45; Si(s) 2.79 0.52 0.26"}}, "doubts": ["Some of these results are doubtful; see the notes after them."], "notes_on_the_results": {"doubts": ["SiHF* moves distant atoms of the slab by up to 0.45 Å, so its energy may include a change of the face itself.", "SiF* moves distant atoms of the slab by up to 0.41 Å, so its energy may include a change of the face itself."]}, "run_times": ["a search for a fragment's poses with the learned potential PET-MAD (87 atoms): 179 s on 16 vCPUs (AMD EPYC).", "a search for a step's saddles with the learned potential PET-MAD (87 atoms): 932 s on 16 vCPUs (AMD EPYC).", "rev-vdW-DF2 search for a saddle and its ends in our DFT code, with the learned potential PET-MAD choosing the steps (87 atoms): 431 s on 16 vCPUs (AMD EPYC).", "rev-vdW-DF2 relaxation of a slab in our DFT code (84 atoms): 26 s on 16 vCPUs (AMD EPYC).", "rev-vdW-DF2 single point on a slab in our DFT code, with a search for lower electronic states, 3 runs (84 to 87 atoms): 16 to 246 s each on 16 vCPUs (AMD EPYC).", "r²SCAN+rVV10 single point on a slab in our DFT code, with a search for lower electronic states, 2 runs (84 to 87 atoms): 82 to 149 s each on 16 vCPUs (AMD EPYC).", "optB88-vdW single point on a slab in our DFT code, with a search for lower electronic states, 2 runs (84 to 87 atoms): 29 to 59 s each on 16 vCPUs (AMD EPYC).", "RPBE single point on a slab in our DFT code, with a search for lower electronic states, 2 runs (84 to 87 atoms): 19 to 31 s each on 16 vCPUs (AMD EPYC).", "searches for saddles and their ends with a learned potential, and not DFT (87 atoms): 16 s on one shared H100.", "rev-vdW-DF2 force constants of an adsorbate by finite differences in our DFT code (87 atoms): 224 s on 16 vCPUs (AMD EPYC)."]}